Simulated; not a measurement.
{"reaction": "LaBr3 + NH3 → LaBr2(NH2) + HBr", "what": "Exchange of Br in lanthanum tribromide with NH3, in the gas", "ligands": {"NH2": "amido"}, "about": "Each species is calculated as one uncharged molecule in vacuum, in its lowest form found, whatever its form in a real solid, liquid or vapour. Molecules are chosen to fill series, and some have never been made.", "series": ["Exchange of Br in MBr3 with NH3, in the gas", "Exchange of X in LaX3 with NH3, in the gas"], "method": {"program": "The DFT code, in Gaussian basis sets, with all electrons and scalar relativity (X2C).", "structures": "Shapes, conformers and spins were searched with the learned potential OrbMol-v2. The lowest few of each spin were then relaxed in PBE0-D3(BJ), which also gave the harmonic vibrations. That used x2c-TZVPPall on C and H, and the energies' basis on other atoms.", "energies": "Single points on those structures, each with a search for lower electronic states, in x2c-TZVPPall (quadruple zeta from K on) with added diffuse functions, and with no counterpoise correction. Open shells are unrestricted, and so is a singlet where that lowers it. Each species has the spin that is lowest in ωB97M-V, which is the main method. ωB97M(2) is a double hybrid.", "CCSD(T)": "On restricted Hartree–Fock orbitals, in x2c-TZVPPall, plus MP2's change on going to x2c-QZVPPall with added diffuse functions. Hf to Hg instead have cc-pwCVTZ-PP and cc-pwCVQZ-PP, with core potentials. The valence is correlated, with any shells just under it, and the rest is frozen. It isn't extrapolated to a complete basis.", "thermal_terms": "An ideal gas at 1 bar, of rigid rotors with PBE0-D3(BJ)'s unscaled harmonic vibrations. The entropy of modes under about 100 cm⁻¹ is damped by Grimme's formula. Only one conformer counts, so entropies and free energies of floppy molecules are rough. All the methods share these terms, and the spin–orbit shift.", "charges_and_bond_orders": "Intrinsic charges and spin populations come from the DFT code's own form of intrinsic atomic orbitals, and bond orders are Wiberg–Mayer indices in similar orbitals.", "spin_orbit_coupling": "Its shift is that of self-consistent two-component PBE0, in a triple-zeta basis with spin–orbit core potentials on heavy atoms. A light degenerate radical has its first-order lowering instead, and a free F, Cl or Br atom has its hydride's shift plus that lowering (an atom's from the DFT code's built-in PBE atom)."}, "check_against_measurements": "This reaction counts as unchecked, as the check had too few cases like it. On 30 measured exchange enthalpies (nearly all the mean, per ligand, of replacing all of a centre's halides, methyls or hydrides with HF or water), ωB97M-V is off by a mean of 5 kJ/mol (11%), and passes the marks that were set beforehand.", "check_of_the_search": "Of 139 random reactions that were searched again, with 2.5 times the effort and other random starts, 0 of 263 species and 2 of 32 saddles came out over 4 kJ/mol lower. The largest fall in a barrier was 41 kJ/mol (13%). The reaction enthalpies moved by a mean of 0.1 kJ/mol (0.04%). That leaves out 1 whose repeat hadn't ended.", "products_less_reactants": {"enthalpy_at_298_K_kJ_per_mol": {"ωB97M-V": 117.3, "PBE0-D3(BJ)": 121.2, "r²SCAN-D4": 121.7, "ωB97M(2)": 122.9, "CCSD(T)": 119.5}, "agreement": "The 5 values agree on its sign. They span 6 kJ/mol, or 5% of ωB97M-V's.", "its_parts_kJ_per_mol": {"ωB97M-V electronic energy": 130.7, "spin–orbit shift": 0.1, "PBE0-D3(BJ) zero-point energy": -13.7, "heating to 298 K": 0.2}, "PBE0-D3(BJ)_entropy_at_298_K_J_per_mol_K": 12, "ωB97M-V_Gibbs_energy_at_1_bar_kJ_per_mol": {"298 K": 114, "500 K": 110, "700 K": 106}, "D3(BJ)_dispersion's_part_of_PBE0's_value_kJ_per_mol": 0.5}, "barrier": {"path": "One step, in the reactant's spin, in which one molecule of the co-reactant binds to the centre, and passes a hydrogen to the leaving ligand's donor atom. No other mechanism was searched, and one may be faster. Any complex of the two reactants isn't calculated here. Where a Lewis acid meets a base such as NH3 or H2O, the barrier from their complex can be higher by 100 kJ/mol or more.", "no_result": "The learned potential OrbMol-v2 found a saddle point, but neither PBE0-D3(BJ) nor ωB97M-V gave one from it that joins these reactants and products. That doesn't show that there is none."}, "species": [{"species": "LaBr3", "name": "lanthanum tribromide", "formula": "Br3La", "spin": "singlet", "starts_relaxed": {"by the learned potential": 16, "by DFT, until clearly higher": 3}, "in_PBE0-D3(BJ)": {"bonds_to_the_centre": [{"ligand": "Br", "count": 3, "distances_Å": {"La–Br": 2.726}, "bond_order": 1.05, "relaxed_force_constant_N_per_m": 140, "ligand's_intrinsic_charge_e": -0.37}], "angles_degrees": {"Br–La–Br": [119]}, "centre's_charge_e": {"intrinsic": 1.11, "Bader": 2.03}, "dipole_moment_D": 1.43, "highest_filled_level_eV": -8.4, "orbital_gap_eV": 5.7, "zero_point_energy_kJ_per_mol": 4.6, "entropy_at_298_K_J_per_mol_K": 381, "strongest_harmonic_infrared_bands_[cm⁻¹,km/mol]": [[193, 1], [239, 174]], "atoms_Å": "La 0.000 0.000 0.000; Br 0.609 1.445 -2.230; Br 1.995 -0.706 1.716; Br -2.405 -1.272 0.158"}}, {"species": "NH3", "name": "ammonia", "formula": "H3N", "smiles": "N", "spin": "singlet"}, {"species": "LaBr2(NH2)", "name": "amidodibromolanthanum", "formula": "H2Br2LaN", "spin": "singlet", "starts_relaxed": {"by the learned potential": 24, "by DFT, until clearly higher": 3}, "in_PBE0-D3(BJ)": {"bonds_to_the_centre": [{"ligand": "Br", "count": 2, "distances_Å": {"La–Br": 2.771}, "bond_order": 0.95, "relaxed_force_constant_N_per_m": 129, "ligand's_intrinsic_charge_e": -0.43}, {"ligand": "NH2", "count": 1, "distances_Å": {"La–N": 2.201}, "bond_order": 1.19, "relaxed_force_constant_N_per_m": 227, "ligand's_intrinsic_charge_e": -0.3}], "angles_degrees": {"Br–La–Br": [129], "Br–La–N": [115]}, "centre's_charge_e": {"intrinsic": 1.17, "Bader": 2.05}, "dipole_moment_D": 3.31, "highest_filled_level_eV": -7.79, "orbital_gap_eV": 5.67, "zero_point_energy_kJ_per_mol": 65.6, "entropy_at_298_K_J_per_mol_K": 387, "strongest_harmonic_infrared_bands_[cm⁻¹,km/mol]": [[226, 76], [376, 35], [529, 341], [1531, 38], [3515, 26]], "atoms_Å": "La 0.000 0.000 0.000; Br 0.217 -2.762 -0.014; Br 0.190 1.780 -2.114; N -0.371 0.911 1.970; H -0.476 1.900 2.167; H -0.468 0.423 2.854"}}, {"species": "HBr", "name": "hydrogen bromide", "formula": "HBr", "smiles": "Br", "spin": "singlet"}], "run_times": ["search over shapes, conformers and spins, with the learned potential OrbMol-v2, 4 runs (2 to 6 atoms): 10 to 39 s each on 4 vCPUs (AMD EPYC).", "PBE0-D3(BJ) relaxations and vibrations, in the DFT code, 4 runs (2 to 6 atoms): 6 to 968 s each on 4 vCPUs (AMD EPYC).", "single points in four functionals, with PBE0's charges and bond orders, in the DFT code, 4 runs (2 to 6 atoms): 10 to 225 s each on 4 vCPUs (AMD EPYC).", "PBE0 single points without and with spin–orbit coupling, in the DFT code, 4 runs (2 to 6 atoms): 3 to 16 s each on 4 vCPUs (AMD EPYC).", "CCSD(T) in a triple-zeta basis, and MP2 in a quadruple-zeta one, in the DFT code, 2 runs (4 to 6 atoms): 62 to 104 s each on 16 vCPUs (AMD EPYC, Intel Xeon).", "CCSD(T) in a triple-zeta basis, and MP2 in a quadruple-zeta one, in the DFT code, 2 runs (2 to 4 atoms): 3 s each on 4 vCPUs (AMD EPYC).", "search for the saddle point, with the learned potential OrbMol-v2 (8 atoms): 99 s on 4 vCPUs (AMD EPYC).", "PBE0-D3(BJ) saddle search and vibrations, in the DFT code (8 atoms): 448 s on 8 vCPUs (AMD EPYC).", "ωB97M-V saddle search, relaxations and vibrations, in the DFT code (8 atoms): 421 s on 16 vCPUs (AMD EPYC)."]}